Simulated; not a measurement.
{"formula": "SrZrSi3O9", "space_group": "P-6c2", "property": "Seebeck coefficient against doping and temperature", "of": {"carriers": "electrons"}, "method": {"name": "Boltzmann equation at a constant relaxation time, on HSE06's bands with spin–orbit coupling, as our own script fitted them to its levels and r²SCAN's", "program": "The DFT code and BoltzTraP2 26.3.1", "known_error": "In our only tests with gaps over 1 eV in r²SCAN, on three oxides and TiCoSb, whose gaps reach 2.2 eV, it fell short of all 14 measured coefficients, typically by a third. Our checks add no k-points between the lines that a note describes, so a value can occasionally be off by several times what they show, above all where many bands cross near an edge, as in a supercell."}, "notes": ["Each mass is that of one parabolic band with as many electrons and the same conductivity or Seebeck coefficient.", "The values without an axis are for grains of all orientations side by side.", "While one sign of carrier conducts, the coefficient depends on how the relaxation time changes with energy, and not on its length. The second set of values has scattering in proportion to the density of states, which in doped crystals missed measurements by more, nearly always falling short, and sometimes had the wrong sign.", "Doping only moves the Fermi level in the static crystal's bands, which is crude at 10²¹ per cm³. Phonon drag and polarons are left out, and whether the crystal can be so doped or so heated isn't calculated.", "The remaining notes are on the crystal's structure and ground state.", "The gap in r²SCAN is typically 20 to 30% too narrow, by our tests."], "values": {"net_doping_per_cm3": [1e+18, 1e+19, 1e+20, 1e+21], "seebeck_coefficient_microvolt_per_K": {"300 K": [-442, -249, -91, -72], "600 K": [-567, -371, -198, -116], "900 K": [-679, -482, -294, -155]}, "seebeck_coefficient_with_scattering_by_density_of_states_microvolt_per_K": {"300 K": [-388, -196, -37, 71], "600 K": [-485, -288, -104, 36], "900 K": [-570, -372, -180, -14]}, "seebeck_coefficient_by_axis_microvolt_per_K": {"a": {"300 K": [-439, -246, -83, 2], "600 K": [-540, -343, -160, -35], "900 K": [-625, -428, -236, -81]}, "c": {"300 K": [-448, -255, -106, null], "600 K": [-612, -418, -252, -165], "900 K": [-736, -539, -351, -196]}}, "conductivity_over_relaxation_time_1e18_per_ohm_m_s": {"300 K": [0.037, 0.36, 3.0, 11], "600 K": [0.024, 0.23, 2.0, 9.6], "900 K": [0.013, 0.13, 1.2, 7.7]}, "conductivity_over_relaxation_time_by_axis_1e18_per_ohm_m_s": {"a": {"300 K": [0.038, 0.37, 2.9, 6.2], "600 K": [0.022, 0.22, 1.8, 5.4], "900 K": [0.01, 0.099, 0.88, 4.1]}, "c": {"300 K": [0.035, 0.34, 3.0, null], "600 K": [0.027, 0.26, 2.4, 18], "900 K": [0.019, 0.19, 1.8, 15]}}, "fermi_level_above_the_conduction_band_bottom_eV": {"300 K": [-0.07, 0.0, 0.09, 0.25], "600 K": [-0.21, -0.09, 0.04, 0.21], "900 K": [-0.41, -0.24, -0.05, 0.15]}, "conductivity_mass_in_electron_masses": {"300 K": [0.76, 0.78, 0.95, 2.6], "600 K": [1.2, 1.2, 1.4, 2.9], "900 K": [2.2, 2.2, 2.4, 3.7]}, "seebeck_mass_in_electron_masses": {"300 K": [0.67, 0.67, 0.69, 2.5], "600 K": [0.88, 0.89, 1.0, 2.2], "900 K": [1.4, 1.4, 1.5, 2.1]}, "highest_power_factor_over_relaxation_time_1e10_W_per_m_K2_s": {"300 K": 5.6, "600 K": 13, "900 K": 18}, "doping_at_that_power_factor_per_cm3": {"300 K": 1e+21, "600 K": 1e+21, "900 K": 1e+21}, "seebeck_coefficient_at_that_power_factor_microvolt_per_K": {"300 K": -72, "600 K": -116, "900 K": -155}, "with_a_coefficient_of_at_least_100_microvolt_per_K": {"highest_power_factor_over_relaxation_time_1e10_W_per_m_K2_s": {"300 K": 2.8}, "doping_at_that_power_factor_per_cm3": {"300 K": 4e+19}, "seebeck_coefficient_at_that_power_factor_microvolt_per_K": {"300 K": -148}}, "gap_of_these_bands_eV": 6.51}, "structure": {"cell": {"a": 6.632, "c": 10.071}, "sites": [["Sr", "2a", 0, 0, 0], ["Zr", "2c", "1/3", "2/3", 0], ["Si", "6k", 0.4323, 0.0531, 0.25], ["O", "6k", 0.4202, 0.2929, 0.25], ["O", "12l", 0.0866, 0.3917, 0.1162]], "relaxed_in": "r²SCAN", "starting_structure": "a guess, made by putting other elements into a known structure and scaling its cell"}, "ground_state": {"method": "r²SCAN", "program": "dft", "energy_above_hull_meV_per_atom": 10, "magnetic_order": "none"}, "notes_on_the_results": {"notes": ["The bands are r²SCAN's, corrected by a fit to HSE06's own levels at 36 k-points. Near the edges the fit misses a point that is left out of it by about 3 meV, on average.", "The bands have a gap of 6.51 eV, against a gap of 5.36 eV in r²SCAN with spin–orbit coupling.", "Within 0.3 eV of their bottom, the conduction bands have minima at Γ (one valley), at K (2 valleys, in one spin–orbit branch, 0.26 eV higher) and at K (2 valleys, in one spin–orbit branch, 0.29 eV higher). Valleys with a barrier of under 15 meV between them count as one. Where the coupling parts the spins, a valley that is named for a point may lie beside it. Where two bands cross, the interpolation can make the crossing look like a valley.", "The sums count the calculated bands' states within 1.2 eV of the band edges, with BoltzTraP2's limit on the Fermi function's argument (fd._FD_XMAX) set to 60. For the second set, our script finds the mean squared velocity at each energy in bins of 0.005 meV, on up to eight randomly shifted k-meshes.", "BoltzTraP2 interpolated the bands from 162 k-points that symmetry leaves distinct, and misses further points near the edges by about 1 meV. The crystal's lattice planes lie up to 10.1 Å apart, so each k-point near a band edge was put on a line of 16 across the zone, at right angles to those planes. As a check, the sums were repeated with lines of half as many, and with a Fourier series that is smoother from one line to the next, each time with other random shifts. That changes the given tables of Seebeck coefficients and conductivities by 5% or less, with a coefficient's size taken as at least 86 μV/K and at most 500. Any that it changes by over 5%, or doesn't give, is null, as is an axis's coefficient wherever its conductivity is. So is any mass or power factor that rests on one, or itself changes by over 10%, or whose best doping isn't settled.", "The highest power factor is sought among the dopings of 10¹⁷ to 10²¹ per cm³ that give the coefficient the carriers' own sign, and leave the Fermi level within 0.5 eV of the gap. At 300, 600 and 900 K it is still rising at one of those limits. At 300 K its coefficient is under 100 μV/K in size, so the carriers' own conduction of heat would leave a poor thermoelectric."]}, "run_times": {"this_property": ["r²SCAN+SOC single point with band energies, 5 runs (28 atoms, 48 k-points): from 27 s (bands at 1 k-point) to 2.1 min (bands at 46 k-points) on 16 vCPUs, summing to 4.4 min.", "Gaussian-process model of a hybrid's correction to the bands, 3 runs: 1 to 2 s each on 4 vCPUs (AMD EPYC), summing to 5 s.", "HSE06+SOC single point with band energies, 5 runs (28 atoms, 18 k-points, bands at 6 k-points, light settings): 4.6 to 7.7 min each on 32 vCPUs (Intel Xeon), summing to 29 min.", "r²SCAN+SOC single point with band energies, 2 runs (28 atoms, 48 k-points, bands at 45 k-points): 3.7 to 6.3 min each on 16 vCPUs (Intel Xeon).", "BoltzTraP2, band interpolation and Boltzmann transport, 3 runs (28 atoms, 42 bands): from 41 s to 55 s (both of those: 162 irreducible k-points) on 4 vCPUs (AMD EPYC), summing to 2.4 min.", "BoltzTraP2, band interpolation and search for valleys (28 atoms, 42 bands, 78 irreducible k-points): 2 s on 4 vCPUs (AMD EPYC).", "Together these used 20 vCPU-hours."]}}